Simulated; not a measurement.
{"formula": "Ca2PbCl6", "space_group": "P-31m", "property": "orbital make-up of the electronic states", "method": {"name": "r²SCAN+rVV10, with Löwdin's projections of the states", "program": "our DFT code", "known_error": "In our tests on 61 crystals, our DFT code and VASP agreed within 0.05 eV on a centre and 1 point on a share nine times in ten, but another choice of orbitals often changes a share by 10 to 60% of itself, and typically moves a centre by 0.1 eV, or by 0.3 for an early metal's d and 0.7 for a metal's p."}, "notes": ["Our DFT code projects the states on free atoms' orbitals, made orthogonal by Löwdin's method, and our own script averages over energy, so counts and shares are approximate.", "A shell's centre is the mean energy of the middle 80% of its filled states, over all its element's atoms, and its marks are the means around their 10% and 90% points. Its count includes its share of the bonds, so a formally empty shell has one too.", "Energies are from the valence-band top, and states are counted down to −17 eV. A shell may have gaps between its marks, so its centre is a mean and needn't be a level. Weight in a distant band can pull a mark far out, and the centre too.", "The shares of the highest filled and the lowest empty state are means over any states that are degenerate with them. Those within 0.3 eV can differ, since a flatter band nearby can outweigh that state.", "The rest of the states lies in shells that aren't named, such as most elements' outer s, or in no orbital, as between the atoms. Most metals' empty p shells aren't projected on, so their neighbours' counts and shares take in part of that weight.", "The empty d shell of Ca is projected on for the shares, and not for the counts.", "The d shell of Ca is wide enough to take in part of the neighbours' states, so its weight in the filled states can be too high.", "These states are calculated without spin–orbit coupling, which would split Pb 6p.", "The remaining notes are on the crystal's structure and ground state.", "Without spin–orbit coupling, the gap in r²SCAN+rVV10 of a halide of Tl or Pb is typically about 10% too narrow.", "With spin–orbit coupling a gap in r²SCAN+rVV10 is usually too narrow, so it needn't be nearer the real one than the gap without."], "structure": {"cell": {"a": 6.997, "c": 6.094}, "sites": [["Ca", "2c", "1/3", "2/3", 0], ["Pb", "1b", 0, 0, 0.5], ["Cl", "6k", 0.3494, 0, 0.2447]], "relaxed_in": "r²SCAN+rVV10", "starting_structure": "a calculated one from the Alexandria database"}, "values": {"filled_shells": {"Pb 6s": {"electrons_per_atom": 2.0, "centre_eV": -5.78, "lower_mark_eV": -7.3, "upper_mark_eV": -0.4}, "Pb 6p": {"electrons_per_atom": 1.2, "centre_eV": null, "lower_mark_eV": null, "upper_mark_eV": -2.0}, "Cl 3p": {"electrons_per_atom": 5.7, "centre_eV": -1.69, "lower_mark_eV": -2.7, "upper_mark_eV": -0.8}}, "shares_within_0.3_eV_of_the_valence_band_top_percent": {"Cl 3p": 78, "Pb 6s": 19, "Ca 3d": 1, "the rest": 2}, "shares_within_0.3_eV_of_the_conduction_band_bottom_percent": {"Pb 6p": 66, "Ca 3d": 14, "Cl 3p": 8, "the rest": 12}, "shares_of_the_highest_filled_state_percent": {"Cl 3p": 79, "Pb 6s": 20, "the rest": 1}, "shares_of_the_lowest_empty_state_percent": {"Pb 6p": 68, "Cl 3p": 11, "Ca 3d": 1, "the rest": 20}}, "ground_state": {"method": "r²SCAN+rVV10", "program": "our DFT code", "energy_above_hull_meV_per_atom": 36, "magnetic_order": "none"}, "notes_on_the_results": {"notes": ["Part of Pb 6p lies far down, among the s bands, which pull its lower mark down to −13.9 eV, and can pull its centre too, which comes out at −4.44 eV, so neither is given as a value."]}, "run_times": {"this_property": ["Our DFT code, r²SCAN+rVV10 single point with density of states, 2 runs (9 atoms, 4×4×4 k-mesh, 9×9×9 k-mesh for the density of states): 7 to 13 s each on 16 vCPUs.", "Of these, the runs added for the analysis of the shells (methods run: r²SCAN+rVV10) used 3.5 vCPU-minutes.", "Of these, the runs added for the analysis of the band edges (methods run: r²SCAN+rVV10) used 1.9 vCPU-minutes.", "A calculation may also rest on runs that weren't added for it."]}}